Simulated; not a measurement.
{"formula": "PaTe2Cl2", "space_group": "C2/m", "property": "relaxed structure and formation energy", "method": {"name": "r²SCAN+rVV10", "program": "dft", "known_error": "On compounds of Pa to Cm in our tests, with or without rVV10, it missed over 50 measured formation enthalpies by 0.07 to 0.08 eV per atom and 147 volumes by 2.2% on average. Its competing phases and elements may have used any of our builds. Put on one zero, their energies agreed within 0.13 meV per atom in nine of ten, but about one magnetic run in fifty ended in another state."}, "notes": ["A learned potential took the relaxation's first steps, and DFT finished it. No distortion of lower symmetry was looked for, except any that an order of spins or orbitals brings, so the crystal may be unstable against one.", "The values with spin–orbit coupling rest on a further run, with no atom moved and the spins started along c. All the others leave it out. With Pa to Cm we haven't tested the coupling's effect on the formation energy against measurement, and it can differ much between functionals and between programs.", "The hull is built from a list of measured and predicted phases of these elements, in the same method. Most of those were relaxed by a learned potential and then loosely by DFT, which in a few left the potential's cell as it was.", "In our tests the cohesive energies of Th to Cm missed by up to 1 eV per atom.", "The states at the Fermi level are averaged over about 0.1 eV.", "A label such as Te1 counts that element's sites, in the structure's order.", "Our list of phases has no other structure of this formula, so none was compared.", "Few compounds of Pa have been made, so a missing competing phase is likelier than usual.", "A partly filled 5f shell has several states in r²SCAN, and a calculation can end in one that is up to 0.1 eV per atom above the lowest, with another gap and another ranking of the magnetic orders. In our tests, r²SCAN's volumes for metals with moments on uranium, plutonium or americium ran from 6% too small to 15% too large.", "Protactinium has no stable isotope, so this crystal is radioactive.", "DFT can miss strong correlation in the 5f bands of protactinium, so the real states at the Fermi level may be quite different.", "Without a U, r²SCAN+rVV10 can turn an insulating oxide or halide with moments into a metal.", "r²SCAN+rVV10 can give a metal moments that are too large, or that the real one lacks, and can choose the wrong order."], "caution": "Some of these results are doubtful; see the notes after them.", "structure": {"cell": {"a": 6.967, "b": 13.302, "c": 7.237, "beta": 114.31}, "sites": [["Pa", "4g", 0, 0.146, 0], ["Te", "4i", 0.1347, 0, 0.3723], ["Te", "4i", 0.3838, 0, 0.1384], ["Cl", "8j", 0.206, 0.2193, 0.7629]], "relaxed_in": "r²SCAN+rVV10", "before_relaxation": {"source": "a calculated one from the Alexandria database", "space_group": "C2/m", "cell": {"a": 6.978, "b": 13.474, "c": 7.459, "beta": 114.03}, "sites": [["Pa", "4g", 0, 0.1448, 0], ["Te", "4i", 0.1255, 0, 0.362], ["Te", "4i", 0.3826, 0, 0.137], ["Cl", "8j", 0.2088, 0.2199, 0.7731]]}}, "values": {"formation_energy_eV_per_atom": -1.472, "energy_above_hull_meV_per_atom": 28, "cohesive_energy_eV_per_atom": 4.37, "band_gap_eV": 0.0, "states_at_fermi_level_per_eV_per_atom": 0.41, "unenhanced_sommerfeld_coefficient_mJ_per_K2_per_mol_of_atoms": 0.96, "density_g_per_cm3": 6.05, "volume_Å3_per_atom": 30.56, "magnetic_order": "antiferromagnetic", "kind_of_order_is_decided_in_this_method": false, "net_moment_μB_per_formula_unit": 0.0, "formation_energy_with_spin_orbit_eV_per_atom": -1.48, "band_gap_with_spin_orbit_eV": 0.0, "states_at_fermi_level_with_spin_orbit_per_eV_per_atom": 0.51, "dimensions_of_bonding": 3, "is_polar": false, "nearest_neighbours_Å": {"Pa–Cl": 2.73, "Te–Te": 2.88}, "neighbours": {"Pa": "4 Cl (2 at 2.73 and 2 at 2.83 Å), 4 Te (2 at 3.12 and 2 at 3.14 Å) and 1 Pa at 3.88 Å", "Te1": "2 Te at 2.88 and 3.13 Å and 2 Pa at 3.14 Å", "Te2": "2 Te at 2.88 and 3.05 Å and 2 Pa at 3.12 Å", "Cl": "2 Pa at 2.73 and 2.83 Å (106° apart)"}, "lowest_mixture_of_other_formulas": [{"formula": "PaCl4", "space_group": "I4_1/amd", "share_of_atoms": 0.5, "formation_energy_eV_per_atom": -2.295, "structure_is_from": "the Materials Project"}, {"formula": "PaTe3", "space_group": "P2_1/m", "share_of_atoms": 0.4, "formation_energy_eV_per_atom": -0.881, "structure_is_by_analogy": true}, {"formula": "Te", "share_of_atoms": 0.1}], "energy_above_that_mixture_meV_per_atom": 28}, "notes_on_the_results": {"notes": ["Through its 4 Te and 4 Cl, Pa shares a face with 1 Pa, and edges with 2 Pa.", "The formation energy is relative to tetragonal Pa, trigonal Te and Cl₂ molecules.", "The moments on protactinium are the spins alone, without the orbital moment, which opposes the spin and is usually as large or larger. The real moments on protactinium, and their order, may be quite different, and in many such metals they vanish.", "The magnetic order is undecided, since the lowest states are too close to rank with confidence.", "In its magnetic order, a distortion strains the crystal by up to 0.2% and shifts atoms by up to 0.01 Å, which is averaged out in the structure that is given."]}, "run_times": {"relaxation_and_ground_state": ["The learned potential PET-MAD, first guess at the structure, which DFT may not use (10 atoms): 12 s on 4 vCPUs (AMD EPYC).", "r²SCAN+rVV10 single point, 2 runs (10 atoms): 18 s (108 k-points, light settings) and 52 s (36 k-points, spin-polarised) on 4 vCPUs (Intel Xeon).", "r²SCAN+rVV10 single point, 24 runs (spin-polarised): from 11 s (10 atoms, 120 k-points, light settings) to 4.9 min (40 atoms, 96 k-points) on 16 vCPUs, summing to 17 min.", "r²SCAN+rVV10 relaxation, 6 runs (spin-polarised): from 21 s (10 atoms, 120 k-points, 7 steps) to 4.3 min (40 atoms, 40 k-points, 6 steps) on 16 vCPUs, summing to 11 min.", "r²SCAN+rVV10 single point (20 atoms, 60 k-points, spin-polarised, light settings): 78 s on 16 vCPUs (Intel Xeon).", "r²SCAN+rVV10 single point with band energies (20 atoms, 192 k-points, bands at 247 k-points, spin-polarised): 2.1 min on 16 vCPUs (Intel Xeon).", "r²SCAN+rVV10 single point with density of states (20 atoms, 40 k-points, 320-point k-mesh for the density of states, spin-polarised): 61 s on 16 vCPUs (Intel Xeon).", "r²SCAN+rVV10+SOC single point with density of states (20 atoms, 40 k-points, 320-point k-mesh for the density of states): 3.5 min on 16 vCPUs (Intel Xeon).", "Together these used 9.6 vCPU-hours."]}}